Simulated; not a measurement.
{"formula": "SrHg2O2Cl2", "space_group": "P2_1/c", "property": "point defect", "of": {"defect": "Li on Sr's site"}, "method": {"name": "r²SCAN supercell at one k-point, searched from several starting structures in PBEsol, corrected for its size, and set against HSE06's band edges", "program": "VASP 6.6.1, with our DFT code for the band edges and the permittivity, and pydefect 0.10.1 for the correction", "known_error": "Twenty-four acceptors' levels were 0.26 eV from measured ones on average, and mostly too deep, and localised holes were up to 0.8 eV too deep; formation energies were 0.5 eV off for Schottky and Frenkel pairs, nearly all in halides, and a like calculation of neutral oxygen vacancies was 0.8 eV off."}, "notes": ["Charges from +1 to −1 were calculated, in a supercell of 56 atoms whose images lie 10.9 Å apart. There, at one mean-value k-point, away from Γ, VASP relaxed nine defect structures with PBEsol, and then, with r²SCAN, the best at each charge that the defect held. A relaxation stops, often at its first step in the second functional, once it is predicted to gain under 4 meV more in the first or 8 meV in the second, and that gain is counted. One that runs out of steps may have up to 50 meV left. The size correction (after Kumagai and Oba) uses a static permittivity of 9.7 to 10.9 by axis.", "The remaining notes are on the crystal's structure and ground state.", "The gap in r²SCAN is typically 20 to 30% too narrow, by our tests."], "caution": "Some of these results are doubtful; see the notes after them.", "structure": {"cell": {"a": 8.297, "b": 7.103, "c": 11.597, "beta": 122.32}, "sites": [["Sr", "4e", 0.1523, 0.1236, 0.3752], ["Hg", "4e", 0.233, 0.5629, 0.6051], ["Hg", "4e", 0.397, 0.6696, 0.3658], ["O", "4e", 0.1522, 0.6827, 0.7288], ["O", "4e", 0.3266, 0.0767, 0.9972], ["Cl", "4e", 0.0924, 0.1777, 0.6273], ["Cl", "4e", 0.4572, 0.6024, 0.1137]], "relaxed_in": "r²SCAN", "starting_structure": "a calculated one from the Materials Project"}, "values": {"host_band_gap_eV": 3.08, "stable_charges": [0, -1], "further_charges_may_be_stable": true, "transition_levels": [{"charges": "0/-1", "above_valence_band_eV": 1.02, "below_conduction_band_eV": 2.06, "kind": "hole localised at the defect"}], "formation_energy_with_fermi_level_at_valence_band_top_eV": {"+1": 2.62, "0": 2.17, "-1": 3.19}, "formation_energy_with_fermi_level_in_mid_gap_eV": 1.65, "growth_for_these_energies": {"chemical_potentials_from_elements_at_0_K_eV": {"Li": -2.75, "Sr": -5.72}, "in_equilibrium_with": ["elemental Hg", "solid SrCl₂ from the Materials Project", "solid HgCl from the Materials Project", "solid Li₂HgO₂ from our own calculations"]}, "unpaired_electrons": {"0": 1, "-1": 0}}, "ground_state": {"method": "r²SCAN", "program": "our DFT code", "energy_above_hull_meV_per_atom": 0, "magnetic_order": "none"}, "notes_on_the_results": {"notes": ["Aligned by the mean electrostatic potential, HSE06's valence-band top lies 0.58 eV below r²SCAN's, and its conduction-band bottom 0.34 eV above r²SCAN's, whose gap is 2.16 eV with the supercell's settings. These values leave out spin–orbit coupling, which narrows the ground state's gap by 0.03 eV. Unless it is said below, a deep level stays put while those edges move, so its depth changes by that edge's shift.", "At the level (0/−1) the hole is localised on and around one Hg (one with 2 O neighbours). Its energy is taken from the orbital that it empties, in the distorted cell with that orbital filled, since r²SCAN would spread it out, and moves with the valence-band top from r²SCAN to HSE06. In our tests holes that spread this far over their neighbours came out 0.2 to 0.3 eV too deep in a cell of the usual size. It isn't known whether the defect can turn positive, since no starting structure put a second hole into the first one's distortion.", "At a charge of −1, it has 2 O at 1.93 Å and 2 Cl at 2.55 to 3.33 Å, where Sr had 3 O at 2.54 to 2.76 Å and 5 Cl at 2.94 to 3.24 Å (of which 1 O is now 3.74 Å away and 3 Cl are now 3.51 to 3.83 Å away), and lies 0.9 Å off the site. At a charge of 0 the defect has the localised hole. 31% of its orbital is on one Hg, with 37% in all on two Cl and 23% in all on two O nearby. The Hg's 2 bonds to O, of 2.08 Å, hardly change. At one Cl, the angle between its two bonds opens from 152° to 165°.", "At a charge of +1 it or the atoms near it can rearrange, but the best such structure that was found misses being stable by 0.45 eV where it comes nearest: it has 2 O at 2.04 to 2.30 Å and 1 Cl at 2.44 Å, where Sr had 3 O at 2.54 to 2.76 Å and 5 Cl at 2.94 to 3.24 Å (of which 1 O is now 3.67 Å away and 4 Cl are now 3.71 to 3.75 Å away), and lies 0.9 Å off the site, and 2 O atoms have moved 0.8 to 1.0 Å off their sites, and two O have formed a bond of 1.51 Å.", "By these energies the crystal can't form from Cl₂ and O₂ at 1000 K and 1 bar (−1.20 eV for Cl and −1.10 eV for O), so the growth that needs the least of those gases is taken, whether or not it is the best.", "The following capture's numbers are only for information, and aren't settled, since the carrier is loosely trapped, and in GaN such a one's emission came out 0.8 eV too low. At a charge of 0 the defect can capture an electron from the conduction-band bottom, which frees 2.06 eV. The atoms then move, by 5.4 amu^½ Å in mass-weighted distance, and give 0.90 eV to phonons, so the emission peaks at 1.17 eV. Of that relaxation, 0.28 eV is the correction for the cell's size, mostly for the ions' polarisation beyond it. The motion and its forces are only those within the cell. By the forces that set off that motion, the phonons' mean energy is 33 meV, and so the Huang–Rhys factor is 28. That makes the band 0.40 eV wide at half its height in the cold, and 0.54 eV at 300 K. The two states' parabolas cross 0.38 eV up, which is the classical barrier to capture without light. Any error in HSE06's gap passes into these energies.", "By this method a hole also traps itself in the perfect crystal, by 0.36 eV, so no more than the rest of its depth binds it to the defect.", "Only the nearest neighbours are listed, so longer bonds may be left out. HSE06 often makes so wide a gap too narrow, by a few tenths of an eV or, in the widest, by over 2 eV, so levels may lie further from one edge or both than is given, and one just inside the true gap may be missed. The edges' error also passes into the formation energies of charged states, and of those with a shallow or localised carrier."]}, "run_times": {"this_property": ["Our DFT code, r²SCAN single point (28 atoms, 18 k-points): 21 s on 4 vCPUs (Intel Xeon).", "Our DFT code, HSE06 single point with band energies (28 atoms, 18 k-points, bands at 1 k-point): 3.6 min on 32 vCPUs (Intel Xeon).", "Our DFT code, r²SCAN single point with band energies (28 atoms, 36 k-points, bands at 4 k-points): 13 s on 16 vCPUs (AMD EPYC).", "Our DFT code, r²SCAN DFPT Γ-point phonons, permittivity and Born charges with their ground state (28 atoms, 36 k-points, further k-points of its own for the field's response): 4.4 min on 16 vCPUs (Intel Xeon).", "pydefect, finite-size charge corrections, 18 runs: 2 to 3 s each on 4 vCPUs (AMD EPYC), summing to 41 s.", "Its runs, timed or not, include those on the perfect crystal, and any on an element, but not those behind its hull of competing phases."]}}